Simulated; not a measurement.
{"formula": "NiV2(PO4)3", "space_group": "P-1", "property": "electric field gradients and quadrupole couplings", "method": {"name": "r²SCAN+U (U = 2.4 eV on Ni and 1 eV on V)", "program": "our DFT code", "known_error": "In our tests on 74 crystals, none a known magnet or with a U, 83 quadrupole couplings lay typically 10% from the measured ones, but small ones can be far off, and in four salts with nearly degenerate d orbitals Fe's Mössbauer splittings were mostly 1.6 to 3 times too large."}, "notes": ["The gradients are for atoms at rest. Vzz is the tensor's principal value of largest size. A coupling is the size of eQVzz/h, for the isotope's tabulated quadrupole moment Q (Stone, IAEA, INDC(NDS)-0833, 2021). A site's number counts its element's sites in the structure's order.", "The gradients are those of the magnetic state, whose order, uneven filling of the orbitals or slight distortion can give a site a gradient or an asymmetry that the structure's symmetry forbids. Where it makes a site's atoms differ, the largest is given. An NQR line leaves out the hyperfine field of that order, which would split it.", "The remaining notes are on the crystal's structure and ground state.", "The crystal's structure is within 0.1 Å of space group R-3c.", "In our tests on oxides, the gap in r²SCAN with a U missed measured ones by 0.5 eV on average, and was about as often too wide as too narrow.", "r²SCAN+U can choose the wrong magnetic order, or give one to a crystal that really has none.", "With a U, an order of the d orbitals can distort a crystal far more than it really does."], "caution": "Some of these results are doubtful; see the notes after them.", "structure": {"cell": {"a": 8.34, "b": 8.362, "c": 8.396, "alpha": 61.01, "beta": 61.29, "gamma": 61.26}, "sites": [["Ni", "1a", 0, 0, 0], ["Ni", "1h", 0.5, 0.5, 0.5], ["V", "2i", 0.1426, 0.1386, 0.14], ["V", "2i", 0.3566, 0.3573, 0.357], ["P", "2i", 0.044, 0.7493, 0.4569], ["P", "2i", 0.25, 0.543, 0.9564], ["P", "2i", 0.4563, 0.0433, 0.7485], ["O", "2i", 0.0073, 0.8122, 0.6139], ["O", "2i", 0.0542, 0.9083, 0.2579], ["O", "2i", 0.0914, 0.7414, 0.9465], ["O", "2i", 0.1162, 0.3228, 0.4987], ["O", "2i", 0.1858, 0.3851, 0.9916], ["O", "2i", 0.2445, 0.5873, 0.4364], ["O", "2i", 0.2583, 0.0523, 0.9054], ["O", "2i", 0.3219, 0.4961, 0.1165], ["O", "2i", 0.387, 0.9935, 0.1842], ["O", "2i", 0.4126, 0.5615, 0.7577], ["O", "2i", 0.4404, 0.2429, 0.5857], ["O", "2i", 0.4956, 0.1168, 0.3236]], "relaxed_in": "r²SCAN+U (U = 2.4 eV on Ni and 1 eV on V)", "starting_structure": "a calculated one from the Materials Project"}, "values": {"sites": {"Ni1": {"Vzz_1e21_V_per_m2": -0.6, "asymmetry": 0.27, "isotope": "61Ni", "quadrupole_coupling_size_MHz": 2.34, "highest_NQR_line_MHz": 1.19}, "Ni2": {"Vzz_1e21_V_per_m2": 0.81, "asymmetry": 0.12, "isotope": "61Ni", "quadrupole_coupling_size_MHz": 3.16, "highest_NQR_line_MHz": 1.58}, "V1": {"Vzz_1e21_V_per_m2": -7.19, "asymmetry": 0.72, "Vzz_axis": "at 77° to its shortest bond (to O)", "isotope": "51V", "quadrupole_coupling_size_MHz": 9.04, "highest_NQR_line_MHz": 1.83}, "V2": {"Vzz_1e21_V_per_m2": -9.91, "asymmetry": 0.18, "Vzz_axis": "at 60° to its shortest bond (to O)", "isotope": "51V", "quadrupole_coupling_size_MHz": 12.5, "highest_NQR_line_MHz": 2.66}, "P1": {"Vzz_1e21_V_per_m2": -2.33, "asymmetry": 0.27}, "P2": {"Vzz_1e21_V_per_m2": -1.94, "asymmetry": 0.38}, "P3": {"Vzz_1e21_V_per_m2": -1.97, "asymmetry": 0.35}, "O1": {"Vzz_1e21_V_per_m2": 9.81, "asymmetry": 0.13, "isotope": "17O", "quadrupole_coupling_size_MHz": 6.08, "highest_NQR_line_MHz": 1.82}, "O2": {"Vzz_1e21_V_per_m2": 9.63, "asymmetry": 0.61, "isotope": "17O", "quadrupole_coupling_size_MHz": 5.96, "highest_NQR_line_MHz": 1.68}, "O3": {"Vzz_1e21_V_per_m2": 9.74, "asymmetry": 0.62, "isotope": "17O", "quadrupole_coupling_size_MHz": 6.03, "highest_NQR_line_MHz": 1.7}, "O4": {"Vzz_1e21_V_per_m2": 9.97, "asymmetry": 0.24, "isotope": "17O", "quadrupole_coupling_size_MHz": 6.17, "highest_NQR_line_MHz": 1.83}, "O5": {"Vzz_1e21_V_per_m2": 9.78, "asymmetry": 0.07, "isotope": "17O", "quadrupole_coupling_size_MHz": 6.06, "highest_NQR_line_MHz": 1.82}, "O6": {"Vzz_1e21_V_per_m2": 9.4, "asymmetry": 0.78, "isotope": "17O", "quadrupole_coupling_size_MHz": 5.82, "highest_NQR_line_MHz": 1.6}, "O7": {"Vzz_1e21_V_per_m2": 9.89, "asymmetry": 0.64, "isotope": "17O", "quadrupole_coupling_size_MHz": 6.12, "highest_NQR_line_MHz": 1.72}, "O8": {"Vzz_1e21_V_per_m2": 10.1, "asymmetry": 0.25, "isotope": "17O", "quadrupole_coupling_size_MHz": 6.26, "highest_NQR_line_MHz": 1.86}, "O9": {"Vzz_1e21_V_per_m2": 9.67, "asymmetry": 0.1, "isotope": "17O", "quadrupole_coupling_size_MHz": 5.99, "highest_NQR_line_MHz": 1.79}, "O10": {"Vzz_1e21_V_per_m2": 9.47, "asymmetry": 0.75, "isotope": "17O", "quadrupole_coupling_size_MHz": 5.86, "highest_NQR_line_MHz": 1.62}, "O11": {"Vzz_1e21_V_per_m2": 9.41, "asymmetry": 0.77, "isotope": "17O", "quadrupole_coupling_size_MHz": 5.82, "highest_NQR_line_MHz": 1.6}, "O12": {"Vzz_1e21_V_per_m2": 10.1, "asymmetry": 0.24, "isotope": "17O", "quadrupole_coupling_size_MHz": 6.24, "highest_NQR_line_MHz": 1.85}}}, "ground_state": {"method": "r²SCAN+U", "program": "our DFT code", "energy_above_hull_meV_per_atom": 20, "magnetic_order": "ferrimagnetic"}, "notes_on_the_results": {"notes": ["By Löwdin's projections, V1's d orbitals hold 3.16 electrons, and dxy + dx²−y² − (dxz + dyz)/2 − dz² is −0.54, with z along the axis of Vzz; V2's d orbitals hold 3.08 electrons, and dxy + dx²−y² − (dxz + dyz)/2 − dz² is −0.59, with z along the axis of Vzz. These counts move charge from anions to cations, so they compare only between sites with like neighbours, and to about 0.03 electron. A positive imbalance makes Vzz more positive, but uneven p orbitals, which aren't counted, often outweigh it.", "The gradient at Ni1 and Ni2 is less sure than the known error says. In our repeats of gradients over 0.3 × 10²¹ V/m² that passed our other checks, our DFT code's and VASP's sizes differed by over a quarter at 17 of 48 sites of Ni and 12 of 44 of Ir, against 4% of all others.", "The remaining notes are on the crystal's structure and ground state.", "The crystal's relaxation began in space group R-3c with 36 atoms in the primitive cell, and didn't keep that symmetry.", "The electrons with a U may settle in several states, and this is the lowest that a search found in this cell."]}, "run_times": {"this_property": ["Our DFT code, r²SCAN+U single point with electric field gradients (36 atoms, 6×6×6 k-mesh, spin-polarised): 3.5 min on 16 vCPUs (AMD EPYC).", "Our DFT code, r²SCAN+U single point (36 atoms, 6×6×6 k-mesh, spin-polarised): 4.4 min on 16 vCPUs (AMD EPYC).", "Together these used 2.1 vCPU-hours."]}}